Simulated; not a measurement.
{"formula": "TiMo4Cr", "space_group": "C2/m", "property": "relaxed structure and formation energy", "method": {"name": "r²SCAN", "program": "dft", "known_error": "On magnetic metals in our tests, it missed measured formation enthalpies by 0.08 eV per atom and volumes by 2% on average. Its competing phases and elements may have used any of our builds. Put on one zero, their energies agreed within 0.13 meV per atom in nine of ten, but about one magnetic run in fifty ended in another state."}, "notes": ["A learned potential took the relaxation's first steps, and DFT finished it. No distortion of lower symmetry was looked for, except any that an order of spins or orbitals brings, so the crystal may be unstable against one.", "The hull is built from a list of measured and predicted phases of these elements, in the same method. Most of those were relaxed by a learned potential and then loosely by DFT, which in a few left the potential's cell as it was.", "In our tests the cohesive energies of 22 transition metals missed by 0.4 eV per atom on average, and a compound carries its elements' errors in proportion.", "The states at the Fermi level are averaged over about 0.1 eV.", "A label such as Mo1 counts that element's sites, in the structure's order.", "The formation energy is relative to ω-Ti (lower in r²SCAN than its usual form), bcc Mo and antiferromagnetic bcc Cr.", "Our list of phases has no other structure of this formula, so none was compared.", "r²SCAN puts the magnetic metals Cr, Fe and Co too low in energy beside many of their compounds, so one that has been made can seem unstable, most of all where that element is among its competing phases. In our tests, the formation energies of CoSb, Co₂P, Zr₂Co, HfCo₂, FeGe, FeSi and Cr₃Si lay about 0.1 to 0.2 eV per atom above measured ones, but those of Pt's alloys with Cr or Fe (CrPt₃, FePt, FePt₃ and Fe₃Pt) lay about as far below.", "r²SCAN can give a metal moments that are too large, or that the real one lacks, and can choose the wrong order."], "values": {"formation_energy_eV_per_atom": -0.011, "energy_above_hull_meV_per_atom": 103, "cohesive_energy_eV_per_atom": 5.13, "band_gap_eV": 0.0, "states_at_fermi_level_per_eV_per_atom": 0.55, "unenhanced_sommerfeld_coefficient_mJ_per_K2_per_mol_of_atoms": 1.29, "density_g_per_cm3": 8.92, "volume_Å3_per_atom": 15.0, "magnetic_order": "antiferromagnetic", "kind_of_order_is_decided_in_this_method": true, "net_moment_μB_per_formula_unit": 0.0, "dimensions_of_bonding": 3, "is_polar": false, "nearest_neighbours_Å": {"Mo–Mo": 2.65, "Mo–Cr": 2.66, "Ti–Cr": 2.69}, "neighbours": {"Ti": "2 Cr at 2.69 Å and 12 Mo (4 at 2.71, 2 at 2.72 and 6 at 3.08 Å)", "Mo1": "8 Mo (5 at 2.65 to 2.69 and 3 at 3.12 to 3.19 Å), 3 Cr (1 at 2.66 and 2 at 3.11 Å) and 3 Ti (2 at 2.71 and 1 at 3.08 Å)", "Mo2": "8 Mo (5 at 2.68 to 2.71 and 3 at 3.09 to 3.12 Å), 3 Cr (2 at 2.69 and 1 at 3.13 Å) and 3 Ti (1 at 2.72 and 2 at 3.08 Å)", "Cr": "12 Mo (6 at 2.66 to 2.69 and 6 at 3.11 to 3.13 Å) and 2 Ti at 2.69 Å"}, "lowest_mixture_of_other_formulas": [{"formula": "TiMo4", "space_group": "R-3m", "share_of_atoms": 0.833, "formation_energy_eV_per_atom": -0.137, "structure_is_from": "OQMD"}, {"formula": "Cr", "share_of_atoms": 0.167}], "energy_above_that_mixture_meV_per_atom": 103}, "structure": {"cell": {"a": 9.31, "b": 4.393, "c": 5.381, "beta": 125.1}, "sites": [["Ti", "2a", 0, 0, 0], ["Mo", "4i", 0.329, 0, 0.6591], ["Mo", "4i", 0.3372, 0, 0.1666], ["Cr", "2c", 0, 0, 0.5]], "relaxed_in": "r²SCAN", "before_relaxation": {"source": "a calculated one from the Alexandria database", "space_group": "C2/m", "cell": {"a": 9.345, "b": 4.4, "c": 5.41, "beta": 125.18}, "sites": [["Ti", "2a", 0, 0, 0], ["Mo", "4i", 0.3289, 0, 0.6608], ["Mo", "4i", 0.3373, 0, 0.1683], ["Cr", "2c", 0, 0, 0.5]]}}, "run_times": {"relaxation_and_ground_state": ["The learned potential PET-OMat, first guess at the structure, which DFT may not use (6 atoms): 8 s on 4 vCPUs (Intel Xeon).", "r²SCAN single point, 4 runs (6 atoms): from 11 s (588 k-points, light settings) to 18 s (972 k-points) on 4 vCPUs (AMD EPYC), summing to 52 s.", "r²SCAN single point, 5 runs (spin-polarised): from 8 s (6 atoms, 588 k-points, light settings) to 22 s (12 atoms, 486 k-points) on 16 vCPUs (AMD EPYC), summing to 79 s.", "r²SCAN relaxation, 9 runs: from 11 s (6 atoms, 480 k-points, 6 steps) to 65 s (12 atoms, 192 k-points, spin-polarised, 11 steps) on 16 vCPUs (AMD EPYC), summing to 4.6 min.", "r²SCAN single point, 2 runs (6 atoms, 480 k-points, spin-polarised, light settings): 51 to 59 s each on 4 vCPUs (AMD EPYC).", "r²SCAN single point with band energies (12 atoms, 486 k-points, bands at 344 k-points, spin-polarised): 53 s on 16 vCPUs (AMD EPYC).", "Together these used 2.0 vCPU-hours."]}}